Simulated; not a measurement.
{"formula": "FeSO3", "space_group": "Pnma", "property": "magnetic ordering temperature, exchange couplings and magnons", "method": {"name": "r²SCAN+U (U = 2.5 eV on Fe) fit to collinear orders' energies, with a classical Monte Carlo", "program": "The DFT code and UppASD 6.0.2", "known_error": "On oxides and fluorides with a U it was mostly too low, and came within a quarter of the measured ordering temperature for 7 of 9 in our first test but only 1 of 11 in a second, where it gave 0.1 to 2 times the measured one, and it was far too high for a ferromagnetic iodide."}, "notes": ["The couplings are from the energies of collinear orders, with the relaxed crystal held. 20 runs were made, in cells of up to 40 atoms. The k-meshes have 24 to 54 points.", "The magnons are from linear spin-wave theory without anisotropy.", "The Curie–Weiss temperature is much rougher than an ordering temperature, and can have the wrong sign where couplings compete.", "A coupling's neighbours are the number of such pairs that an atom of its first site has, on average.", "With the same couplings, quantum spins S would have mean-field and Curie–Weiss temperatures (S + 1)/S times as large as these classical ones.", "With a U the couplings and magnons may still be too strong. Classical spins order too low, which can hide that in the temperature.", "The remaining notes are on the crystal's structure and ground state.", "In our tests on oxides, the gap in r²SCAN with a U missed measured ones by 0.5 eV on average, and was about as often too wide as too narrow.", "r²SCAN+U can choose the wrong magnetic order, or give one to a crystal that really has none."], "caution": "The crystal's structure or ground state is in some doubt; see the notes after the results.", "values": {"neel_temperature_K": 21, "mean_field_temperature_K": 29, "curie_weiss_temperature_K": -28, "model_keeps_the_order": true, "magnon_bandwidth_meV": 3.8, "fastest_magnon_speed_km_per_s": 1.7, "slowest_magnon_speed_km_per_s": 0.97, "mean_spins_with_what_they_induce_μB": {"Fe": 4.0}, "chief_couplings": [{"pair": "Fe–Fe", "distance_Å": 3.81, "neighbours": 2, "spins": "opposed", "J_meV": -0.09}, {"pair": "Fe–Fe", "distance_Å": 3.9, "neighbours": 4, "spins": "opposed", "J_meV": -1.46}, {"pair": "Fe–Fe", "distance_Å": 4.87, "neighbours": 2, "spins": "parallel", "J_meV": 0.05}, {"pair": "Fe–Fe", "distance_Å": 5.45, "neighbours": 4, "spins": "parallel", "J_meV": 0.02}, {"pair": "Fe–Fe", "distance_Å": 6.1, "neighbours": 2, "spins": "parallel", "J_meV": -0.03}, {"pair": "Fe–Fe", "distance_Å": 6.18, "neighbours": 4, "spins": "opposed", "J_meV": -0.35}, {"pair": "Fe–Fe", "distance_Å": 7.19, "neighbours": 4, "spins": "opposed", "J_meV": 0.02}]}, "structure": {"cell": {"a": 6.104, "b": 7.612, "c": 4.868}, "sites": [["Fe", "4a", 0, 0, 0], ["S", "4c", 0.0568, 0.25, 0.4815], ["O", "4c", 0.0813, 0.25, 0.7983], ["O", "8d", 0.1897, 0.0883, 0.3837]], "relaxed_in": "r²SCAN+U (U = 2.5 eV on Fe)", "starting_structure": "a calculated one from the Open Quantum Materials Database"}, "ground_state": {"method": "r²SCAN+U", "program": "dft", "energy_above_hull_meV_per_atom": 105, "magnetic_order": "antiferromagnetic"}, "notes_on_the_results": {"notes": ["They are fitted to E = −Σ J e·e over pairs of unit vectors, so a positive J favours parallel spins. There are 9 couplings, out to 7.6 Å, which take in those of longer bonds. Of the couplings, 2 are too small to tell from none, and taken as none. The fit misses the energies by 0.03 meV per spin, where those energies span 7.3 meV per spin.", "All of one atom's couplings add up to: Fe +7.43 meV. In such a sum each counts as positive where it favours this order. In the model, parallel spins lie 7.3 meV per spin above this order, with the structure held.", "In the model this order is stable against every small turn, so no spiral, canting or other order lies lower.", "The remaining notes are on the crystal's structure and ground state.", "Another structure of this formula, a measured one (COD 2106264) in space group R-3, lies 20 meV per atom below the crystal."]}, "run_times": {"this_property": ["r²SCAN+U single point, 4 runs (20 atoms, 54 k-points, spin-polarised): 21 to 27 s each on 4 vCPUs (AMD EPYC), summing to 97 s.", "r²SCAN+U single point, 16 runs (40 atoms, spin-polarised): from 12 s (3×3×3 k-mesh) to 22 s (24 k-points) on 16 vCPUs (AMD EPYC), summing to 4.6 min.", "UppASD, classical Heisenberg Monte Carlo temperature scan with the model's ground state and spin waves (4 spins and 44 couplings per cell, supercells of some thousands of spins): 22 s on 16 vCPUs (AMD EPYC).", "Together these used 86 vCPU-minutes."]}}